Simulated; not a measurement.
{"formula": "Mg7Rh2In2", "space_group": "Immm", "property": "optical response and colour of a metal", "method": {"name": "r²SCAN", "program": "dft", "known_error": "In our tests on 21 metals, its reflectance near 633 nm missed the measured one by 4 percentage points in the median, but by 19 to 28 in copper, TiN and AuAl₂, and in an earlier test by 38 in VN."}, "notes": ["The spectrum is that of independent particles, without local fields or spin–orbit coupling. The free electrons' damping isn't calculated, but taken as 0.1 eV. The transitions between bands are smeared by 0.1 eV, and their lifetimes, which would smooth peaks and dips, are left out.", "A reflectance is a flat surface's at normal incidence, and the colour is that of its mirror reflection in daylight. They and ε are means over polarisations. The film is free-standing and has that mean ε, and the sunlight is AM1.5G. The sphere is far smaller than the wavelength, and a value for a range is a mean over photon energy. The dip is the lowest clear local minimum from 390 to 750 nm, and its place is only rough.", "The lowest plasmon is taken as the first energy at which ε₁ rises through zero with an ε₂ under 2, or under 5 if that zero is sharp. The strongest peak of energy loss can lie far higher. Over 8 eV ε₁ often grazes zero, so the plasmon can be many eV wide, and another zero could have counted. Its energy hasn't been tested against measurement."], "structure": {"cell": {"a": 4.421, "b": 8.694, "c": 11.286}, "sites": [["Mg", "2a", 0, 0, 0], ["Mg", "4j", 0.5, 0, 0.1646], ["Mg", "8l", 0, 0.2709, 0.1388], ["Rh", "4h", 0, 0.2795, 0.5], ["In", "4i", 0, 0, 0.3643]], "relaxed_in": "r²SCAN", "starting_structure": "a calculated one from the Alexandria database"}, "values": {"unscreened_plasma_energy_of_free_electrons_eV": 4.92, "least_unscreened_plasma_energy_over_polarisations_eV": 4.31, "polarisation_of_plasmon_and_onset": "along a", "lowest_plasmon_eV": 12.63, "interband_onset_eV": null, "reflectance_percent": {"450 nm": 61, "550 nm": 58, "633 nm": 57, "650 nm": 58}, "permittivity_at_633_nm": {"ε1": -5.0, "ε2": 19}, "dip_in_reflectance": {"wavelength_nm": 610, "reflectance_percent": 57}, "interband_ε2": {"0.5 eV": 59, "0.75 eV": 54, "1 eV": 40, "1.25 eV": 26, "1.5 eV": 20, "2 eV": 18, "3 eV": 14, "5 eV": 3.8}, "plasmonic_quality_−ε1/ε2_at_633_nm": 0.27, "colour_CIELAB": {"L*": 81, "a*": 0, "b*": -2, "C*": 2}, "sunlight_absorbed_by_an_opaque_piece_percent": 33, "daylight_through_a_10_nm_film_percent": 23, "width_of_hyperbolic_range_eV": 0.0, "absorption_of_a_small_sphere_in_water_um2_per_um3": {"400 to 700 nm": 16, "700 to 1350 nm": 4.8}, "mean_interband_ε2_from_800_to_2500_nm": 39}, "ground_state": {"method": "r²SCAN", "program": "dft", "energy_above_hull_meV_per_atom": 57, "magnetic_order": "none"}, "notes_on_the_results": {"notes": ["The free electrons' plasma energy is 4.92 eV (5.9 along a, 4.3 along b and 4.3 along c). The plasmon is given for light polarised along a, where the crystal conducts best. With the transitions between bands, the lowest plasmon lies at 12.63 eV, where that polarisation's ε₁ rises through zero and ε₂, with the free electrons' part, is 0.56.", "For light polarised along a, the ε₂ of the transitions between bands is already over 1 at 0.3 eV, the lowest energy that is looked at, so no onset is given. A clear window, in which it stays under 1 just above the plasmon, is looked for only where the plasmon lies under 5 eV.", "At 633 nm, by axis, ε is −2.6 + 12i along a, −6.7 + 19i along b and −5.7 + 25i along c. Depending on the polarisation, it reflects 50% along a, 61% along b and 62% along c, a contrast of 12 points.", "The absorption of a small sphere of it in water has no strong, clear peak between 0.5 and 5 eV, but rises to 133 μm² per μm³ by 5 eV. The sphere's plasmon needs ε₁ near −3.5 and a small ε₂.", "From 1.28 eV to 1.41 eV, ε₁ is negative for one polarisation and positive for another, and that is the widest of several such stretches. But to count as hyperbolic it has to be larger in size than ε₂ in both, and no such range is 0.05 eV wide. Within that stretch it comes nearest at 1.32 eV, where ε is −24 + 11i along a, −26 + 34i along b and 0.87 + 29i along c."]}, "run_times": {"this_property": ["r²SCAN single point with independent-particle optics (11 atoms, 288 k-points, 144-point k-mesh for the optics, 140 bands, k·p interpolation between the k-points): 2.1 min on 4 vCPUs (AMD EPYC)."]}}